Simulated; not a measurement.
{"formula": "BeCl2", "space_group": "Ibam", "property": "point defect", "of": {"defect": "Cl vacancy"}, "method": {"name": "HSE06 supercell at one k-point, with the atoms held where r²SCAN+rVV10 left them after a search in PBEsol, and corrected for its size", "program": "VASP 6.6.1, with our DFT code for the band gap and the permittivities, and pydefect 0.10.1 for the correction", "known_error": "Seven anion vacancies' levels were 0.5 eV from measured ones on average."}, "notes": ["Charges from +1 to −1 were calculated, in a supercell of 48 atoms whose images lie 10.4 Å apart. There, at one mean-value k-point, away from Γ, VASP relaxed seven defect structures with PBEsol, and then, with r²SCAN+rVV10, the best at each charge that the defect held. A relaxation stops, often at its first step in the second functional, once it is predicted to gain under 4 meV more in the first or 8 meV in the second, and that gain is counted. One that runs out of steps may have up to 50 meV left. The size correction (after Kumagai and Oba) uses a static permittivity of 3.0 to 4.8 by axis.", "The remaining notes are on the crystal's structure and ground state.", "A real form can lie above another if it is made at high pressure or temperature. DFT can also misrank two forms, as r²SCAN puts rutile above anatase, and hcp Co above bcc.", "The gap of a halide in r²SCAN+rVV10 is typically 25 to 35% too narrow, by our tests."], "caution": "Some of these results are doubtful; see the notes after them.", "structure": {"cell": {"a": 5.155, "b": 9.693, "c": 5.204}, "sites": [["Be", "4a", 0, 0, 0.25], ["Cl", "8j", 0.2129, 0.1135, 0]], "relaxed_in": "r²SCAN+rVV10", "starting_structure": "a measured one from the Crystallography Open Database"}, "values": {"host_band_gap_eV": 7.85, "stable_charges": [1, 0, -1], "transition_levels": [{"charges": "+1/0", "above_valence_band_eV": 4.14, "below_conduction_band_eV": 3.71}, {"charges": "0/-1", "above_valence_band_eV": 5.85, "below_conduction_band_eV": 2.0}]}, "ground_state": {"method": "r²SCAN+rVV10", "program": "our DFT code", "energy_above_hull_meV_per_atom": 16, "magnetic_order": "none"}, "notes_on_the_results": {"notes": ["VASP then ran HSE06 on three of the defect's structures and on the perfect cell, with the atoms held. Those are the states that were stable in r²SCAN or might become so, and the hybrid hasn't tested any other charge. The valence-band top is the perfect cell's highest level, moved by r²SCAN's step from its k-point to the true top, and the gap of 7.9 eV is HSE06's by our DFT code.", "As the Fermi level rises through the gap, the defect's charge goes from +1 to 0, then −1. (+1/0) lies 4.14 eV above the valence-band top and 3.71 eV below the conduction-band bottom. (0/−1) lies 5.85 eV above the valence-band top and 2.00 eV below the conduction-band bottom.", "Counting from the valence-band top, the study from r²SCAN+rVV10's energies, in the same gap, has (+1/0) at 4.06 eV; (0/−1) at 5.86 eV.", "At a charge of +1, its 2 nearest Be (at first 2.03 Å away) move about 0.6 Å outwards. At a charge of 0, with one unpaired electron and 76% of the atoms' spin on two Be, its 2 nearest Be (at first 2.03 Å away) move about 0.05 Å outwards. At a charge of −1, its 2 nearest Be (at first 2.03 Å away) move about 0.25 Å inwards.", "HSE06 often makes so wide a gap too narrow, by a few tenths of an eV or, in the widest, by over 2 eV, so levels may lie further from one edge or both than is given, and one just inside the true gap may be missed.", "The remaining notes are on the crystal's structure and ground state.", "The crystal lies 16 meV per atom above another structure of this formula, a measured one (COD 1526854) in space group I4_1/acd."]}, "run_times": {"this_property": ["Our DFT code, r²SCAN single point, 2 runs (6 atoms): 5 s (75 k-points) and 6 s (300 k-points) on 4 vCPUs (AMD EPYC).", "Our DFT code, r²SCAN single point with band energies, 2 runs (6 atoms, 75 k-points): 5 s (bands at 11 k-points) and 6 s (bands at 96 k-points) on 4 vCPUs (AMD EPYC).", "Our DFT code, HSE06 single point with band energies (6 atoms, 48 k-points, bands at 2 k-points): 14 s on 16 vCPUs (Intel Xeon).", "Our DFT code, r²SCAN single point with band energies (6 atoms, 128 k-points, bands at 4 k-points): 6 s on 4 vCPUs (Intel Xeon).", "Our DFT code, r²SCAN DFPT Γ-point phonons, permittivity and Born charges with their ground state (6 atoms, 75 k-points, further k-points of its own for the field's response): 11 s on 4 vCPUs (AMD EPYC).", "pydefect, finite-size charge corrections, 8 runs: 2 to 3 s each on 4 vCPUs (Intel Xeon), summing to 18 s.", "Its runs, timed or not, include those on the perfect crystal, and the semilocal search for the defect's structures."]}}